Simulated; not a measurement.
{"formula": "Zn5Se4S", "space_group": "R3m", "property": "point defect", "of": {"defect": "interstitial H"}, "method": {"name": "r²SCAN supercell at one k-point, searched from several starting structures in PBEsol, corrected for its size, and set against HSE06's band edges", "program": "VASP 6.6.1, with our DFT code for the band edges and the permittivity, and pydefect 0.10.1 for the correction", "known_error": "Hydrogen's levels were 0.07 eV from measured ones on average in eight semiconductors; formation energies were 0.5 eV off for Schottky and Frenkel pairs, nearly all in halides, and a like calculation of neutral oxygen vacancies was 0.8 eV off."}, "notes": ["Charges from +1 to −1 were calculated, in a supercell of 70 atoms whose images lie 10.5 Å apart. There, at one mean-value k-point, away from Γ, VASP relaxed eleven defect structures with PBEsol, and then, with r²SCAN, the best at each charge that the defect held. A relaxation stops, often at its first step in the second functional, once it is predicted to gain under 4 meV more in the first or 8 meV in the second, and that gain is counted. One that runs out of steps may have up to 50 meV left. The size correction (after Kumagai and Oba) uses a static permittivity of 9.3 to 9.4 by axis.", "H₂ is taken as no richer than at 1000 K and 1 bar, and all else is at 0 K. Steam and hydrogen's other gaseous compounds are counted only as solids at 0 K, so in a crystal that hydrogen reduces easily the true formation energy is higher.", "Only its likeliest places were calculated, so a lower one may have been missed. Only the nearest neighbours are listed, so longer bonds may be left out. HSE06 often makes so wide a gap too narrow, by a few tenths of an eV or, in the widest, by over 2 eV, so levels may lie further from one edge or both than is given, and one just inside the true gap may be missed. The edges' error also passes into the formation energies of charged states, and of those with a shallow or localised carrier.", "The remaining notes are on the crystal's structure and ground state.", "The gap in r²SCAN is typically 20 to 30% too narrow, by our tests."], "structure": {"cell": {"a": 3.967, "c": 48.6}, "sites": [["Zn", "3a", 0, 0, 0], ["Zn", "3a", 0, 0, 0.1978], ["Zn", "3a", 0, 0, 0.3956], ["Zn", "3a", 0, 0, 0.5988], ["Zn", "3a", 0, 0, 0.7968], ["Se", "3a", 0, 0, 0.1474], ["Se", "3a", 0, 0, 0.5484], ["Se", "3a", 0, 0, 0.7464], ["Se", "3a", 0, 0, 0.9495], ["S", "3a", 0, 0, 0.3476]], "relaxed_in": "r²SCAN", "starting_structure": "a calculated one from the Materials Project"}, "values": {"host_band_gap_eV": 2.45, "stable_charges": [1, -1], "transition_levels": [{"charges": "+1/-1", "above_valence_band_eV": 1.55, "below_conduction_band_eV": 0.91}], "formation_energy_with_fermi_level_at_valence_band_top_eV": {"+1": 0.75, "0": 2.88, "-1": 3.84}, "formation_energy_with_fermi_level_in_mid_gap_eV": 1.98, "growth_for_these_energies": {"favours_the_defect": "most", "chemical_potentials_from_elements_at_0_K_eV": {"H": -0.71}, "in_equilibrium_with": ["H₂ gas at 1000 K and 1 bar"]}}, "ground_state": {"method": "r²SCAN", "program": "our DFT code", "energy_above_hull_meV_per_atom": 8, "magnetic_order": "none"}, "repeats": [{"of": "the study of a defect", "report": ["With r²SCAN, our DFT code recomputed the charge states that are stable or nearly so, on VASP's structures, with its own PAW files and elemental energies. The conditions of growth, the permittivity and HSE06's shift of the band edges weren't recomputed. Our DFT code's orbitals weren't examined, so VASP's runs decide which states count, and which of them move with a band edge. VASP's values are in brackets. Counting from the valence-band top, it has (+1/−1) at 1.54 eV (1.55 eV). The defect's formation energy in mid-gap is 1.99 eV (1.98 eV), and its cost as H⁺ at the valence-band top is 0.76 eV (0.75 eV)."], "run_times": {"this_calculation": ["Our DFT code, r²SCAN single point, 4 runs (1 k-point): from 48 s (70 atoms) to 1.8 min (71 atoms, spin-polarised) on 4 vCPUs (AMD EPYC), summing to 4.6 min.", "pydefect, finite-size charge corrections, 2 runs: 2 to 3 s each on 4 vCPUs (AMD EPYC).", "Our DFT code, r²SCAN single point with band energies (10 atoms, 100 k-points, bands at 26 k-points): 17 s on 4 vCPUs (AMD EPYC).", "Together these used 20 vCPU-minutes."]}}], "notes_on_the_results": {"notes": ["Aligned by the mean electrostatic potential, HSE06's valence-band top lies 0.34 eV below r²SCAN's, and its conduction-band bottom 0.22 eV above r²SCAN's, whose gap is 1.89 eV with the supercell's settings. Unless it is said below, a deep level stays put while those edges move, so its depth changes by that edge's shift.", "The level (+1/−1) takes more than one electron at once (negative U), and there the charge 0 lies 0.58 eV higher.", "At a charge of +1, it has 1 S at 1.35 Å, and one Zn atom has moved 0.8 Å away from it. At a charge of −1, it has 2 Zn at 1.66 to 1.84 Å."]}, "run_times": {"this_property": ["Our DFT code, r²SCAN single point (10 atoms, 49 k-points): 9 s on 4 vCPUs (AMD EPYC).", "Our DFT code, HSE06 single point (10 atoms, 49 k-points): 25 s on 16 vCPUs (AMD EPYC).", "Our DFT code, r²SCAN single point with band energies (10 atoms, 100 k-points, bands at 4 k-points): 13 s on 4 vCPUs (AMD EPYC).", "Our DFT code, r²SCAN DFPT Γ-point phonons, permittivity and Born charges with their ground state (10 atoms, 100 k-points, further k-points of its own for the field's response): 76 s on 16 vCPUs (AMD EPYC).", "pydefect, finite-size charge corrections, 15 runs: 2 to 3 s each on 4 vCPUs (AMD EPYC), summing to 33 s.", "Its runs, timed or not, include those on the perfect crystal, and any on an element, but not those behind its hull of competing phases."]}}